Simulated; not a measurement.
{"formula": "Bi2Te3", "space_group": "R3m", "property": "lattice thermal conductivity", "of": {"temperature_K": 300}, "method": {"name": "the phonons' Boltzmann equation with three-phonon, four-phonon and isotope scattering, and wave-like tunnelling between branches, on forces from r²SCAN+rVV10", "program": "The DFT code, phono3py 4.13 and FourPhonon 1.3, with our own scripts for the force constants", "known_error": "In our test of r²SCAN+rVV10 near 300 K on 14 crystals of layers or chains, and none of molecules, it was typically a factor of 1.4 from the measured value, and mostly too high."}, "notes": ["The conductivity is a mean over directions, for the perfect lattice as it is at 0 K, whether or not that survives to this temperature.", "The force constants were fitted to the forces in 166 randomly displaced supercells, with Born charges found by perturbation theory with r²SCAN.", "Across weak bonds the value is the least sure: in three layered crystals, other random supercells moved it by 11 to 24%, and the ratio of the best direction to the worst by up to 37%.", "The strongest bonds set the cubic forces' share, which says little of a loosely held atom.", "The carriers' medians are weighted by the heat that each mode carries, and that of the free path needn't be the product of the other two. These medians follow whichever modes still carry the heat, so more scattering can raise them.", "The carriers' speed along a direction is only its part that way, and the figures that name no direction are of the mean.", "Branches are counted from the lowest at each wavevector.", "The phonons' mesh has 2,601 wavevectors, and a listed mode's share of the heat is that of all its equivalent wavevectors together. The modes nearest Γ also stand for the longer waves that the mesh misses, so their shares, and those of the lowest frequencies, depend on the mesh.", "Tunnelling between branches is in the conductivity, and is left out of the shares of the heat and of the medians.", "The grains' walls are taken to scatter every phonon. The values by axis within one grain have the bulk crystal's tunnelling.", "An element's sites are numbered in the order in which the structure lists them.", "Wavevectors q are in the reciprocal axes of the conventional cell.", "The vibrations are calculated without spin–orbit coupling, which can shift them with such heavy atoms.", "The remaining notes are on the crystal's structure and ground state.", "The ground state's two gaps alone don't show whether spin–orbit coupling has inverted the bands.", "Without spin–orbit coupling, the gap in r²SCAN+rVV10 of a compound of Pb, Bi or Po can be far wider than the real one, as it is in PbTe and Bi₂Te₃.", "With spin–orbit coupling a gap in r²SCAN+rVV10 is usually too narrow, unless the bands are inverted, so it needn't be nearer the real one than the gap without."], "values": {"conductivity_W_per_m_K": 1.7, "conductivity_by_axis_W_per_m_K": {"a": 2.2, "b": 2.2, "c": 0.69}, "isotopically_pure_conductivity_W_per_m_K": 1.7, "conductivity_in_100_nm_grains_W_per_m_K": 1.0, "conductivity_by_axis_within_one_100_nm_grain_W_per_m_K": {"a": 1.4, "b": 1.4, "c": 0.31}, "frequency_below_which_heat_is_carried_in_100_nm_grains_cm-1": {"50%": 31, "90%": 102}, "percent_of_heat_by_the_lowest_three_branches_in_100_nm_grains": 70, "lattice_thermal_diffusivity_mm2_per_s": 1.5, "isochoric_heat_capacity_MJ_per_m3_K": 1.15, "heat_carriers": {"median_free_path_nm": 50, "median_speed_km_per_s": 1.4, "median_lifetime_ps": 34, "percent_of_heat_capacity_that_carries_half_the_heat": 0.77}, "heat_carriers_along_the_best_direction": {"median_speed_km_per_s": 1.1, "median_lifetime_ps": 29, "percent_of_heat_capacity_that_carries_half_the_heat": 0.71}, "heat_carriers_along_the_worst_direction": {"median_speed_km_per_s": 0.89, "median_lifetime_ps": 110, "percent_of_heat_capacity_that_carries_half_the_heat": 0.09}, "frequency_below_which_heat_is_carried_cm-1": {"50%": 21, "90%": 79}, "percent_of_heat_by_frequency_cm-1": {"0 to 20": 47, "20 to 40": 31, "40 to 60": 8, "60 to 80": 4, "80 to 100": 3, "100 to 120": 3, "over 120": 4}, "percent_of_heat_by_branch": {"1": 22, "2": 25, "3": 34, "4": 2, "5": 2, "6": 2, "7 to 15": 12}, "modes_that_carry_the_most_heat": [{"branch": 3, "at": "q = (1/17, 0, 0)", "equivalent_wavevectors": 6, "frequency_cm-1": 14, "speed_km_per_s": 2.6, "lifetime_ps": 160, "percent_of_heat": 7.4}, {"branch": 2, "at": "q = (1/17, 0, 0)", "equivalent_wavevectors": 6, "frequency_cm-1": 8, "speed_km_per_s": 1.5, "lifetime_ps": 290, "percent_of_heat": 4.5}, {"branch": 3, "at": "q = (0, 1/17, 1/3)", "equivalent_wavevectors": 6, "frequency_cm-1": 15, "speed_km_per_s": 2.4, "lifetime_ps": 130, "percent_of_heat": 3.9}, {"branch": 3, "at": "q = (1/17, 0, 1/3)", "equivalent_wavevectors": 6, "frequency_cm-1": 16, "speed_km_per_s": 2.5, "lifetime_ps": 79, "percent_of_heat": 2.6}, {"branch": 2, "at": "q = (1/17, 0, 1/3)", "equivalent_wavevectors": 6, "frequency_cm-1": 9, "speed_km_per_s": 1.3, "lifetime_ps": 250, "percent_of_heat": 2.4}, {"branch": 3, "at": "q = (0, 0, 1/3)", "equivalent_wavevectors": 2, "frequency_cm-1": 7, "speed_km_per_s": 2.1, "lifetime_ps": 340, "percent_of_heat": 2.1}, {"branch": 3, "at": "q = (1/17, 1/17, 1/3)", "equivalent_wavevectors": 12, "frequency_cm-1": 24, "speed_km_per_s": 2.2, "lifetime_ps": 40, "percent_of_heat": 1.6}, {"branch": 1, "at": "q = (1/17, 0, 1/3)", "equivalent_wavevectors": 6, "frequency_cm-1": 8, "speed_km_per_s": 1.3, "lifetime_ps": 150, "percent_of_heat": 1.4}], "heat_capacity_weighted_anharmonic_linewidth_percent_of_frequency": 2.7, "cubic_forces_at_classical_thermal_displacements_percent_of_harmonic": 21, "four_phonon_percent_of_heat_carrying_phonons_scattering": 8, "tunnelling_percent_of_conductivity": 3}, "measured": ["Measured on Bi2Te3 (phase not stated): thermal conductivity 1.6 W/(m K) (lattice part, n-type and p-type).", "Measured on Bi2Te3 (R-3m): thermal conductivity 0.015 W/(cm K) (in the basal plane, 298 K).", "Measured on Bi2Te3 (R-3m): thermal conductivity 0.7 W/(m K) (along c, 300 K, lattice part).", "Measured on Bi2Te3 (R-3m): thermal conductivity 2 W/(m K) (300 K).", "Measured on Bi2Te3 (R-3m): thermal conductivity 1.45 W/(m K) (single crystal, in the basal plane).", "Measured on Bi2Te3 (rhombohedral, R-3m): thermal conductivity 0.7 W/(m K) (along c, approximate value).", "Measured on Bi2Te3 (R-3m): thermal conductivity 1.6 W/(m K) (300 K).", "Measured on Bi2Te3 (R-3m): thermal conductivity 2.01 W/(m K) (single crystal, 1.1e+19 carriers per cm³, in the basal plane, 300 K, total, p-type)."], "structure": {"cell": {"a": 4.371, "c": 32.132}, "sites": [["Bi", "3a", 0, 0, 0], ["Bi", "3a", 0, 0, 0.13], ["Te", "3a", 0, 0, 0.2799], ["Te", "3a", 0, 0, 0.5169], ["Te", "3a", 0, 0, 0.7318]], "relaxed_in": "r²SCAN+rVV10", "starting_structure": "a calculated one from the Alexandria database"}, "ground_state": {"method": "r²SCAN+rVV10", "program": "dft", "energy_above_hull_meV_per_atom": 10, "magnetic_order": "none"}, "notes_on_the_results": {"notes": ["The conductivity would be 10% higher without four-phonon scattering, and 2% lower in the relaxation-time approximation.", "Our own correction for the longest sound waves, which phono3py's mesh samples poorly, gives 12% of the conductivity.", "Tunnelling isn't calculated again for the mean values without four-phonon scattering, with one isotope of each element and in grains, but is held at 0.06 W/(m K).", "By the fitted force constants, the lowest optical mode at Γ is 33 cm⁻¹, moving the atoms mostly perpendicular to c, with 76% of its kinetic energy on Bi (39% on Bi1 and 37% on Bi2) and 24% on Te (12% on Te2 and 12% on Te1); and the lowest mode of the waves that double the cell, at q = (0, 0, 3/2), is 14 cm⁻¹, moving the atoms mostly perpendicular to c, with 56% of its kinetic energy on Bi (31% on Bi1 and 25% on Bi2) and 44% on Te (15% on Te1 and 15% on Te3). Under 40 cm⁻¹ the fit can be off by tens of cm⁻¹, and can hide a weak instability.", "A separate calculation of its harmonic spectrum, by frozen waves, found no imaginary mode at its own wavevectors.", "The remaining notes are on the crystal's structure and ground state.", "The crystal lies 10 meV per atom above another structure of this formula, a measured one (COD 9012064) in space group R-3m."]}, "run_times": {"this_property": ["Drawing of randomly displaced supercells: 1 s on 4 vCPUs (Intel Xeon).", "r²SCAN+rVV10 single point, 88 runs: from 9 s (30 atoms, 2×2×2 k-mesh) to 35 s (25 atoms, 12 k-points) on 16 vCPUs, summing to 22 min.", "r²SCAN+rVV10 single point, 82 runs: from 17 s (20 atoms, 2×2×2 k-mesh) to 48 s (25 atoms, 8 k-points) on 4 vCPUs (AMD EPYC), summing to 43 min.", "r²SCAN DFPT permittivity and Born charges with their ground state (5 atoms, 338 k-points, further k-points of its own for the field's response): 47 s on 16 vCPUs (AMD EPYC).", "phono3py and FourPhonon, phonon Boltzmann transport with three-phonon scattering and randomly sampled four-phonon processes, after a fit of force constants to given forces (5 atoms, 2,601 three-phonon q-points): 4.0 min on 16 vCPUs (AMD EPYC).", "Together these used 10 vCPU-hours."]}}